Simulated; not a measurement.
{"formula": "Sr2RuRh3Si4", "space_group": "P-4m2", "property": "relaxed structure and formation energy", "method": {"name": "r²SCAN", "program": "dft", "known_error": "On alloys and other crystals with few anions or none in our tests, it missed measured formation enthalpies by 0.05 eV per atom and volumes by 1.5% on average. Its competing phases and elements may have used any of our builds. Put on one zero, their energies agreed within 0.13 meV per atom in nine of ten, but about one magnetic run in fifty ended in another state."}, "notes": ["A learned potential took the relaxation's first steps, and DFT finished it. No distortion of lower symmetry was looked for, except any that an order of spins or orbitals brings, so the crystal may be unstable against one.", "The hull is built from a list of measured and predicted phases of these elements, in the same method. Most of those were relaxed by a learned potential and then loosely by DFT, which in a few left the potential's cell as it was.", "In our tests the cohesive energies of 22 transition metals missed by 0.4 eV per atom on average, and a compound carries its elements' errors in proportion.", "The states at the Fermi level are averaged over about 0.1 eV.", "A label such as Rh1 counts that element's sites, in the structure's order.", "The formation energy is relative to fcc Sr (ferromagnetic in r²SCAN, unlike the real metal; the moments lower that metal by about 8 meV per Sr atom), hcp Ru, fcc Rh and diamond Si.", "Our list of phases has no other structure of this formula, so none was compared."], "structure": {"cell": {"a": 4.145, "c": 10.523}, "sites": [["Sr", "2g", 0, 0.5, 0.2475], ["Ru", "1a", 0, 0, 0], ["Rh", "1b", 0.5, 0.5, 0], ["Rh", "1c", 0.5, 0.5, 0.5], ["Rh", "1d", 0, 0, 0.5], ["Si", "2g", 0, 0.5, 0.613], ["Si", "2g", 0, 0.5, 0.8924]], "relaxed_in": "r²SCAN", "before_relaxation": {"source": "a guess, made by putting other elements into another crystal's structure, and relaxing or resizing it with learned potentials", "space_group": "P-4m2", "cell": {"a": 4.146, "c": 10.576}, "sites": [["Sr", "2g", 0, 0.5, 0.2461], ["Ru", "1a", 0, 0, 0], ["Rh", "1b", 0.5, 0.5, 0], ["Rh", "1c", 0.5, 0.5, 0.5], ["Rh", "1d", 0, 0, 0.5], ["Si", "2g", 0, 0.5, 0.6118], ["Si", "2g", 0, 0.5, 0.8938]]}}, "values": {"formation_energy_eV_per_atom": -0.931, "energy_above_hull_meV_per_atom": 0, "cohesive_energy_eV_per_atom": 5.42, "band_gap_eV": 0.0, "states_at_fermi_level_per_eV_per_atom": 0.3, "unenhanced_sommerfeld_coefficient_mJ_per_K2_per_mol_of_atoms": 0.71, "density_g_per_cm3": 6.41, "volume_Å3_per_atom": 18.08, "magnetic_order": "none", "dimensions_of_bonding": 3, "is_polar": false, "nearest_neighbours_Å": {"Rh–Si": 2.36, "Ru–Si": 2.36, "Sr–Si": 3.28}, "neighbours": {"Sr": "8 Si at 3.28 Å, 2 Ru at 3.33 Å and 6 Rh (2 at 3.33 and 4 at 3.37 Å) [2 more Si at 3.74 to 3.85 Å]", "Ru": "4 Si at 2.36 Å, 4 Rh at 2.93 Å and 4 Sr at 3.33 Å", "Rh1": "4 Si at 2.36 Å, 4 Ru at 2.93 Å and 4 Sr at 3.33 Å", "Rh2 and Rh3": "4 Si at 2.39 Å, 4 Rh at 2.93 Å and 4 Sr at 3.37 Å", "Si1": "4 Rh at 2.39 Å, 1 Si at 2.94 Å and 4 Sr at 3.28 Å [1 more Sr at 3.85 Å]", "Si2": "2 Ru at 2.36 Å, 2 Rh at 2.36 Å, 1 Si at 2.94 Å and 4 Sr at 3.28 Å [1 more Sr at 3.74 Å]"}, "lowest_mixture_of_other_formulas": [{"formula": "SrRh2Si2", "space_group": "I4/mmm", "share_of_atoms": 0.5, "formation_energy_eV_per_atom": -0.983, "structure_is_by_analogy": true}, {"formula": "SrRuRhSi2", "space_group": "I-4m2", "share_of_atoms": 0.5, "formation_energy_eV_per_atom": -0.879, "structure_is_from": "Alexandria"}], "energy_above_that_mixture_meV_per_atom": -1}, "notes_on_the_results": {"notes": ["The relaxed crystal is itself among the listed phases, one built by analogy with a form of Nd₂RuRh₃Si₄.", "No lower state came from starting with parallel spins."]}, "run_times": {"relaxation_and_ground_state": ["The learned potential PET-MAD, first guess at the structure, which DFT may not use (10 atoms): 13 s on 4 vCPUs (Intel Xeon).", "r²SCAN single point, 5 runs (10 atoms): from 10 s (196 k-points, light settings) to 22 s (486 k-points) on 4 vCPUs (AMD EPYC), summing to 82 s.", "r²SCAN relaxation (10 atoms, 200 k-points, 5 steps): 33 s on 4 vCPUs (AMD EPYC).", "r²SCAN relaxation (10 atoms, 486 k-points, 5 steps): 13 s on 16 vCPUs (AMD EPYC).", "r²SCAN single point with band energies (10 atoms, 256 k-points, bands at 126 k-points): 12 s on 16 vCPUs (AMD EPYC).", "Together these used 15 vCPU-minutes."]}}